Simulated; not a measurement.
{"formula": "Y4Si2O7S3", "space_group": "I4_1/amd", "property": "point defect", "of": {"defect": "S vacancy", "site": ["S", "4a", 0, 0.75, 0.125]}, "method": {"name": "HSE06 supercell at one k-point, with the atoms held where r²SCAN left them after a search in PBEsol, and corrected for its size", "program": "VASP 6.6.1, with our DFT code for the band gap and the permittivities, and pydefect 0.10.1 for the correction", "known_error": "Seven anion vacancies' levels were 0.5 eV from measured ones on average."}, "notes": ["The remaining notes are on the crystal's structure and ground state.", "The gap in r²SCAN is typically 20 to 30% too narrow, by our tests."], "caution": "Some of these results are doubtful; see the notes after them.", "structure": {"origin_choice": 2, "cell": {"a": 11.674, "c": 13.638}, "sites": [["Y", "16g", 0.1718, 0.4218, 0.875], ["Y", "16h", 0, 0.0136, 0.3409], ["Si", "16h", 0, 0.1249, 0.0961], ["O", "8e", 0, 0.25, 0.1482], ["O", "16h", 0, 0.0178, 0.1738], ["O", "32i", 0.1224, 0.1089, 0.0415], ["S", "4a", 0, 0.75, 0.125], ["S", "4b", 0, 0.25, 0.375], ["S", "16f", 0.3535, 0, 0]], "relaxed_in": "r²SCAN", "starting_structure": "a measured one from the Crystallography Open Database"}, "values": {"host_band_gap_eV": 3.53, "stable_charges": [2, 1, 0], "further_charges_may_be_stable": true, "transition_levels": [{"charges": "+2/+1", "above_valence_band_eV": 2.98, "below_conduction_band_eV": 0.55}, {"charges": "+1/0", "above_valence_band_eV": 3.4, "below_conduction_band_eV": 0.13}]}, "ground_state": {"method": "r²SCAN", "program": "our DFT code", "energy_above_hull_meV_per_atom": 0, "magnetic_order": "none"}, "notes_on_the_results": {"notes": ["Charges from +2 to 0 were calculated, in a supercell of 64 atoms whose images lie 10.7 Å apart. There, at one mean-value k-point, away from Γ, VASP relaxed seven defect structures with PBEsol, and then, with r²SCAN, the best at each charge that the defect held. A relaxation stops, often at its first step in the second functional, once it is predicted to gain under 4 meV more in the first or 8 meV in the second, and that gain is counted. One that runs out of steps may have up to 50 meV left. The size correction (after Kumagai and Oba) uses a static permittivity of 16.4 to 19.5 by axis. Of three sites it is on the one that is lowest at a charge of +2, by 1.51 and 1.52 eV in PBEsol. Its other charges were started only there, and on another site its levels may differ.", "VASP then ran HSE06 on three of the defect's structures and on the perfect cell, with the atoms held. Those are the states that were stable in r²SCAN or might become so, and the hybrid hasn't tested any other charge. The valence-band top is the perfect cell's highest level, moved by r²SCAN's step from its k-point to the true top, and the gap of 3.5 eV is HSE06's by our DFT code.", "As the Fermi level rises through the gap, the defect's charge goes from +2 to +1, then 0. (+2/+1) lies 2.98 eV above the valence-band top and 0.55 eV below the conduction-band bottom. (+1/0) lies 3.40 eV above the valence-band top and 0.13 eV below the conduction-band bottom. No negative state was found to be stable in the gap.", "Counting from the valence-band top, the study from r²SCAN's energies, in the same gap, has (+2/+1) at 2.80 eV; (+1/0) at 3.28 eV.", "At a charge of +2, its 4 nearest Y (at first 2.84 Å away) move about 0.2 Å outwards, its 12 nearest O (at first 3.15 to 3.20 Å away) move about 0.15 Å inwards, and its 4 nearest Si (at first 3.35 Å away) move about 0.1 Å inwards. At a charge of +1, with one unpaired electron and 74% of the atoms' spin on four Y, its 4 nearest Y (at first 2.84 Å away) move about 0.1 Å outwards, its 12 nearest O (at first 3.15 to 3.20 Å away) move about 0.1 Å inwards, and its 4 nearest Si (at first 3.35 Å away) move about 0.05 Å inwards. At a charge of 0, its 4 nearest Y (at first 2.84 Å away) move by under 0.05 Å on average, its 12 nearest O (at first 3.15 to 3.20 Å away) move about 0.05 Å inwards, and its 4 nearest Si (at first 3.35 Å away) move by under 0.05 Å on average.", "No run was made at a negative charge, since the search stops where PBEsol shows no level of the defect's own for more electrons, so such a state isn't ruled out.", "HSE06 often makes so wide a gap too narrow, by a few tenths of an eV or, in the widest, by over 2 eV, so levels may lie further from one edge or both than is given, and one just inside the true gap may be missed."]}, "run_times": {"this_property": ["Our DFT code, r²SCAN single point (64 atoms, 16 k-points): 24 s on 4 vCPUs (Intel Xeon 6975P-C).", "Our DFT code, HSE06 single point with band energies (64 atoms, 16 k-points, bands at 1 k-point): 4.5 min on 32 vCPUs (AMD EPYC).", "Our DFT code, r²SCAN single point with band energies (64 atoms, 3×3×3 k-mesh, bands at 4 k-points): 14 s on 16 vCPUs (AMD EPYC).", "Our DFT code, r²SCAN DFPT Γ-point phonons, permittivity and Born charges with their ground state (64 atoms, 16 k-points, further k-points of its own for the field's response): 3.7 min on 16 vCPUs (AMD EPYC).", "pydefect, finite-size charge corrections, 9 runs: 2 s each on 4 vCPUs, summing to 18 s.", "Its runs, timed or not, include those on the perfect crystal, and the semilocal search for the defect's structures."]}}